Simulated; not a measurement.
{"fragment": "SiCl4", "formula": "SiCl4", "covered_by": "(Cp)*, 3 in the cell, or 1.9 a nm²", "abbreviations": {"Cp": "cyclopentadienyl, C5H5"}, "face": "CoSi(100)", "about": "Part of a network of reactions for the thermal atomic layer deposition of CoSi on itself. The slab was cut from the crystal at rev-vdW-DF2's lattice (a = 4.419 Å), and is 7.5 Å thick, with its lowest 50% of atoms held and Co and Si outermost. In rev-vdW-DF2 it had the lowest surface energy, by only 1 to 3%, of 29 endings of 6 low-index faces that aren't polar, each in its smallest cell, at chemical potentials midway between those of the film's equilibria with its two neighbouring solids. In rev-vdW-DF2's tests of this slab with Cl, CO and an adatom, a finer k-mesh than the energies' moved an energy of adsorption by up to 0.008 eV (0.5%), a wider cell (where the site was the same) by 0.005 eV (0.3%), and more held layers by 0.01 eV (0.7%), where the percentages are of those energies' mean size. The clean slab has no moment in rev-vdW-DF2, but r²SCAN+rVV10 has a magnetic state that is 20 meV an atom lower, which isn't used.", "method": "Plane-wave PAW DFT in our DFT code. rev-vdW-DF2 made the structures and vibrations, from starts that learned potentials proposed, and r²SCAN+rVV10, optB88-vdW and RPBE are single points on those structures. optB88-vdW is close kin to rev-vdW-DF2, so their agreement shows little. RPBE has no dispersion, so it binds large fragments too weakly, to the slab and to each other. A star marks what is adsorbed. Energies are electronic, with no zero-point energy unless they say so. PET-MAD ran with D3 dispersion. The slab is Co64Si64, with its lowest 64 atoms held, in a cell of 1.56 nm² by 27.5 Å, with a dipole correction. Its k-mesh is 2×2 shifted for structures and 2×2 shifted for energies, which are extrapolated from a Gaussian smearing of 0.2 eV. Each energy had a search for lower electronic states. rev-vdW-DF2's also tested for a magnet, and the other methods have spin only where it found one. In a bond or a structure the slab's atoms are marked (s) and the layer's (l), and z is from the slab's highest atom under the layer alone. Atoms count as bonded within 1.22 times the sum of their covalent radii plus 0.1 Å, and hollows of different stacking aren't told apart. Wavenumbers are with the slab held still, so by the reduced mass the stretch of a bond to one of its atoms is too low, by up to about half where that atom is much the lighter. The layer is held still too, so the stretch of a heavy atom's bond to one of its light atoms can be several times too low. The layer's copies are spectators, and whatever the equation names is added to them. Every structure has that same count, which stay whole on the slab but are arranged anew, and its energy is taken against the layer alone, as its own search arranged it, which needn't be the lowest way. What is added can squeeze the spectators into the rest of a small cell, which can cost more than on a wide face at this coverage. Only a metal atom that is added, bare or in a complex, may bond to spectators, and not if one of its ligands is their like. Any other bond to one counts as another species, and so as another step. Whether such a layer would form, or last at a process's temperature, isn't tested here.", "the_layer_alone_in_rev-vdW-DF2": {"copies_by_their_bonds": {"C to 1 Co (×2); C to 1 Si": 3}}, "known_errors": ["Against 9 binding energies of H, O and small molecules on Ru, Rh and Ir, derived from measurements, the mean absolute error was 0.33 eV (29% of the mean size) in rev-vdW-DF2, 0.49 (43%) in r²SCAN+rVV10, 0.33 (29%) in optB88-vdW and 0.29 (25%) in RPBE. In rev-vdW-DF2, all of them were too strong. RPBE's error is mostly that of NH₃ and two alkanes, which it binds too weakly or not at all. In rev-vdW-DF2, 7 differences between them of over 0.2 eV (0.61 on average) were 25% off, and 100% had the right sign. So rev-vdW-DF2 missed our pass mark (0.2 eV and 25%, with differences under 50% off and 85% right in sign). Trends between faces are barely tested. No measured case had a halogen, a precursor or a large ligand, or was on Mo or a compound.", "That check is of clean faces. Among spectators only two values were checked, water's binding among O on Ru and CO's barrier to burning among O on Rh (with 0.44 of a layer, against the measured 0.5), and the mean absolute error was 0.18 eV (20% of the mean size) in rev-vdW-DF2, 0.33 (37%) in r²SCAN+rVV10, 0.18 (21%) in optB88-vdW and 0.27 (30%) in RPBE. These are too few for a pass.", "A lower arrangement may exist. A fragment that is no step's reactant has seldom had such a start.", "Of 161 random states and tops on covered faces, a search twice as long from another seed found one lower by over 0.1 eV for 29 (18%), by 1.12 eV at most, and only a higher one for 25. It found one for 1 of the 2 that had none.", "In 14 random cases with no spin in the narrower cells, VASP's r²SCAN+rVV10 gave the saddles' heights over their two ends within 0.008 eV of this program's on average (1.0% of their mean size), and 0.04 eV at worst."], "search": "The learned potential PET-MAD relaxed 56 starts, and then 32 changes to the lowest. The starts brought the free molecule down onto the layer or into a hole in it, or took its poses from the clean face, so a lower form may lie behind a barrier. Another learned potential relaxed the lowest again. DFT relaxed 5 of the proposed structures.", "reaction": "SiCl4(g) → SiCl4*", "its_energy_eV": {"covered": {"rev-vdW-DF2": -0.7, "r²SCAN+rVV10": -0.78, "optB88-vdW": -0.83, "RPBE": 0.35, "range": "1.18 eV, 177% of their mean size (0.13 eV without RPBE)", "signs": "differ, but only by RPBE's"}, "clean": {"rev-vdW-DF2": -0.63, "r²SCAN+rVV10": -0.74, "optB88-vdW": -0.71, "RPBE": 0.26}}, "rise_from_the_clean_face_eV": {"rev-vdW-DF2": -0.06, "r²SCAN+rVV10": -0.04, "optB88-vdW": -0.12, "RPBE": 0.09, "range": "0.21 eV, of values near zero (0.08 eV without RPBE)", "signs": "differ, but only by RPBE's"}, "in_rev-vdW-DF2": {"bonded": "Cl to 1 Co", "bonded_on_the_clean_face": "Cl to 1 Co", "bonds_to_the_slab_Å": {"Cl3–Co(s)": [2.44]}, "own_bonds_Å": {"Cl1–Si2": 2.04, "Si2–Cl3": 2.08, "Si2–Cl4": 2.04, "Si2–Cl5": 2.04}, "bader_charge_e": -0.06, "bader_charges_e": {"Cl1": -0.72, "Si2": 2.83, "Cl3": -0.73, "Cl4": -0.71, "Cl5": -0.72}, "work_function_eV": {"the_layer_alone": 4.33, "with_it": 4.17}, "wavenumbers_cm-1": "23 26 34 44 54 72 137 155 198 204 209 370 532 578 589", "to_the_nearest_spectators_Å": ["Cl3–H(l) 3.14", "Cl5–H(l) 3.20", "Cl5–H(l) 4.42"], "structure_Å": "Cl1 0.00 0.00 3.24; Si2 1.90 -0.65 3.58; Cl3 2.33 -2.26 2.35; Cl4 2.10 -1.28 5.51; Cl5 3.22 0.86 3.21; Co(s) 2.11 -2.13 -0.08; H(l) 5.42 -1.71 2.41; H(l) 1.01 2.84 2.04; H(l) 5.42 4.61 2.43"}, "notes": ["Some of the clean face's values are from a cell of another width."], "run_times": ["a search for a fragment's layers with the learned potential PET-MAD (228 atoms): 5,561 s on 16 vCPUs (AMD EPYC).", "anneals by molecular dynamics, and relaxations with a learned potential, and not DFT (158 atoms): 165 s on one shared H100.", "relaxations with a learned potential, and not DFT, 2 runs (158 to 163 atoms): 2 s each on one shared H100.", "rev-vdW-DF2 relaxation of a slab in our DFT code, 9 runs (158 to 163 atoms): 223 to 1,014 s each on 16 vCPUs (AMD EPYC, Intel Xeon).", "rev-vdW-DF2 single point on a slab in our DFT code, with a search for lower electronic states, 4 runs (158 to 163 atoms): 54 to 4,082 s each on 16 vCPUs (AMD EPYC, Intel Xeon).", "a search for a fragment's poses with the learned potential PET-MAD (133 atoms): 698 s on 16 vCPUs (AMD EPYC).", "a search for a fragment's poses among spectators with the learned potential PET-MAD (163 atoms): 677 s on 16 vCPUs (Intel Xeon).", "r²SCAN+rVV10 single point on a slab in our DFT code, with a search for lower electronic states, 2 runs (158 to 163 atoms): 270 to 278 s each on 16 vCPUs (AMD EPYC).", "optB88-vdW single point on a slab in our DFT code, with a search for lower electronic states, 2 runs (158 to 163 atoms): 70 to 112 s each on 16 vCPUs (AMD EPYC, Intel Xeon).", "RPBE single point on a slab in our DFT code, with a search for lower electronic states, 2 runs (158 to 163 atoms): 104 to 120 s each on 16 vCPUs (Intel Xeon).", "rev-vdW-DF2 force constants of an adsorbate by finite differences in our DFT code (163 atoms): 763 s on 16 vCPUs (AMD EPYC)."]}